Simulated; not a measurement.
{"formula": "BaRh2GeP", "space_group": "I4mm", "property": "electric field gradients and quadrupole couplings", "method": {"name": "r²SCAN", "program": "dft", "known_error": "In our tests on 74 crystals, 83 quadrupole couplings of various elements lay typically 10% from the measured ones, and within 25% four times in five, though small ones can be far off."}, "notes": ["The gradients are for atoms at rest. Vzz is the tensor's principal value of largest size. A coupling is the size of eQVzz/h, for the isotope's tabulated quadrupole moment Q (Stone, IAEA, INDC(NDS)-0833, 2021)."], "caution": "Some of these results are doubtful; see the notes after them.", "structure": {"cell": {"a": 4.014, "c": 12.941}, "sites": [["Ba", "2a", 0, 0, 0], ["Rh", "4b", 0, 0.5, 0.2368], ["Ge", "2a", 0, 0, 0.3461], ["P", "2a", 0, 0, 0.6482]], "relaxed_in": "r²SCAN", "starting_structure": "a calculated one from the Open Quantum Materials Database"}, "values": {"sites": {"Ba": {"Vzz_1e21_V_per_m2": -10.1, "asymmetry": 0.0, "Vzz_axis": "along c", "isotope": "137Ba", "quadrupole_coupling_size_MHz": 57.5, "highest_NQR_line_MHz": 28.8}, "Rh": {"Vzz_1e21_V_per_m2": 1.74, "asymmetry": 0.47}, "Ge": {"Vzz_1e21_V_per_m2": -3.53, "asymmetry": 0.0, "isotope": "73Ge", "quadrupole_coupling_size_MHz": 16.7, "highest_NQR_line_MHz": 2.79}, "P": {"Vzz_1e21_V_per_m2": -1.71, "asymmetry": 0.0}}}, "ground_state": {"method": "r²SCAN", "program": "dft", "energy_above_hull_meV_per_atom": 0, "magnetic_order": "none"}, "notes_on_the_results": {"notes": ["At Rh, Ge and P, a coarser mesh of k-points may change the gradient by up to a quarter, or by 0.04 × 10²¹ V/m² where it is small."]}, "run_times": {"this_property": ["r²SCAN single point with electric field gradients, 2 runs (5 atoms): 25 s (1,944 k-points) and 47 s (4,000 k-points) on 4 vCPUs (AMD EPYC)."]}}